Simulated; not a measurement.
{"material": "amorphous Ge₂₂Sn₁₂Te₆₆", "nominal_atomic_percent": {"Ge": 22.0, "Sn": 12.0, "Te": 66.0}, "how_its_cells_were_made": "A learned potential (a NEP) cooled 6 melts of about 100 atoms (starting temperature 1200 K) at 0.7 K/ps, under 0.3 GPa, and another, PET-MAD, annealed them. VASP, in r²SCAN+rVV10 without spin, then relaxed each glass's atoms and volume at 0 K. The melts were cooled under a load, which was chosen to bring six trial glasses near their measured densities. So fast a quench leaves more disorder than a real glass has, and the composition may really crystallise or unmix.", "remarks": ["Some of these results are doubtful; see the notes after them."], "cells": 5, "density": {"method": "The volume that VASP's r²SCAN+rVV10 gave after the learned potential's quench.", "known_error": "It was about 4% under the measured density in 32 chalcogenide glasses and films.", "g_per_cm3": 5.68}, "thermal_conductivity": {"method": "Calculated by the harmonic theory of Allen and Feldman, in r²SCAN+rVV10 without spin, by our plane-wave PAW DFT code. That relaxed each cell's atoms again at its volume, to 0.003 eV/Å, and found its force constants by perturbation theory, at 300 eV and Γ. They were interpolated to 4×4×4 wavevectors, with the long-ranged forces of the Born charges. Those forces are left out in cells 1, 2, 4 and 5, where the filled and empty levels at that k-point, which may be a defect's, lie within 0.5 eV, and the levels there are smeared by 0.05 eV. A mode's diffusivity sums its couplings to the others by the heat flux, and we gave that sum's delta function a Gaussian's standard deviation of 0.28 meV, which is four spacings of the lower half of the modes. The modes have Bose–Einstein statistics, and the structure is frozen at every temperature. Anharmonicity, the long free paths of sound waves, any electrons' heat and a film's interfaces are left out.", "known_error": "It usually reads low, and it failed its check on changes. For about 35 chalcogenide glasses and films at room temperature, it gave a median of about 0.75 of the measured value, and 0.6 to 1.15 for eight in ten. Most bulk selenides read about 0.7, as did Ge₂Sb₂Te₅, the best-measured film, while one laboratory's films and two Te-rich glasses mostly read high. It followed the changes among bulk Ge–Ga–Se glasses, but among like tellurides it did worse than assuming none. Other temperatures are unchecked, and many such glasses soften or crystallise below 600 K.", "numerical_tests": "In tests on about ten chalcogenide cells, another k-point moved the value at 300 K by up to 4%, and the recommended 500 eV by about 1% at most. Leaving out the Born charges' forces lowered it by 2 to 6%. VASP's force constants, with our own sum, gave 7% more in one cell. Twice the atoms moved GeSe₂'s by −1 ± 3%.", "at_300_k_w_per_m_k": 0.149, "its_standard_error_over_the_cells": 0.003, "by_cell_at_300_k_w_per_m_k": {"1": 0.149, "2": 0.158, "3": 0.147, "4": 0.152, "5": 0.142}, "thermal_diffusivity_at_300_k_mm2_per_s": 0.124, "by_temperature_w_per_m_k": {"100 K": 0.141, "150 K": 0.146, "200 K": 0.148, "250 K": 0.149, "300 K": 0.149, "400 K": 0.15, "500 K": 0.15, "600 K": 0.15}}, "minimum_thermal_conductivity": {"method": "Cahill and Pohl's formula, for comparison, with the speeds of sound from Voigt's averages of VASP's r²SCAN+rVV10 elastic constants. For those a learned potential proposed how the ions follow a strain.", "known_error": "It reads high. For about 35 chalcogenides, the value at 300 K was a median 1.3 times the measured one, and 1.1 to 2.1 for eight in ten. Such cells' Young's moduli average about 14% under the measured ones, so the speeds are probably a little low.", "longitudinal_and_transverse_speeds_km_per_s": [2.36, 1.28], "at_300_k_w_per_m_k": 0.26, "at_high_temperature_w_per_m_k": 0.26}, "thermodynamics": {"method": "Our harmonic sums over the same r²SCAN+rVV10 modes of our DFT code, at constant volume.", "known_error": "They weren't checked against measurements. They leave out anharmonicity, expansion, the glass transition and the configurational entropy.", "heat_capacity_j_per_g_k": {"100 K": 0.179, "150 K": 0.198, "200 K": 0.206, "250 K": 0.21, "300 K": 0.212, "400 K": 0.215, "500 K": 0.216, "600 K": 0.217}, "vibrational_entropy_at_300_k_j_per_k_and_mole_of_atoms": 48.7, "zero_point_energy_mev_per_atom": 18.6}, "vibrations": {"method": "Our sums over the same harmonic r²SCAN+rVV10 modes and Allen–Feldman diffusivities of our DFT code, with the cells pooled. A participation ratio is 1 where all atoms share a mode's energy equally.", "known_error": "They weren't checked against measurements. In four cells of various glasses, VASP's wavenumbers agreed within about 5 cm⁻¹ (root mean square). So small a cell describes the lowest band poorly, and overstates a localised mode's participation ratio.", "columns": ["per cent of the modes", "their mean diffusivity in mm²/s", "per cent of the conductivity at 300 K", "their mean participation ratio at Γ", "per cent of the infrared intensity at Γ, by the Born charges of cell 3"], "by_wavenumber_per_cm": {"0 to 20": [3.2, 0.484, 12.6, 0.37, 0.6], "20 to 40": [12.1, 0.278, 27.7, 0.47, 7.0], "40 to 60": [15.8, 0.188, 24.5, 0.48, 8.6], "60 to 80": [15.8, 0.137, 17.7, 0.45, 9.1], "80 to 100": [11.0, 0.085, 7.7, 0.31, 17.7], "100 to 120": [8.9, 0.056, 4.1, 0.23, 18.7], "120 to 140": [9.7, 0.048, 3.8, 0.22, 14.0], "140 to 160": [5.6, 0.02, 0.9, 0.11, 7.0], "160 to 180": [4.5, 0.012, 0.4, 0.07, 4.0], "180 to 200": [3.7, 0.005, 0.1, 0.05, 3.4], "200 to 220": [5.3, 0.007, 0.3, 0.05, 5.7], "220 to 240": [3.7, 0.005, 0.1, 0.04, 4.1], "240 to 260": [0.5, 0.001, 0.0, 0.03, 0.0], "260 to 280": [0.1, 0.0, 0.0, 0.02, 0.0], "280 to 300": [0.1, 0.0, 0.0, 0.02, 0.0]}}, "notes_on_the_results": {"remarks": ["1 of the 6 melts ended with crystallites or stacked layers, and is left out."]}, "run_times": ["r²SCAN+rVV10 relaxation, perturbation theory and Allen–Feldman sums in our DFT code, 4 runs (100 atoms): 2,573 to 3,322 s each on 16 vCPUs (AMD EPYC).", "r²SCAN+rVV10 relaxation, perturbation theory with a field and Allen–Feldman sums in our DFT code (100 atoms): 2,830 s on 16 vCPUs (AMD EPYC)."]}